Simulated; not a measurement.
{"formula": "RbDy2Cl7", "space_group": "Pnma", "property": "orbital make-up of the electronic states", "method": {"name": "r²SCAN+rVV10, with Löwdin's projections of the states", "program": "our DFT code", "known_error": "In our tests on 61 crystals, our DFT code and VASP agreed within 0.05 eV on a centre and 1 point on a share nine times in ten, but another choice of orbitals often changes a share by 10 to 60% of itself, and typically moves a centre by 0.1 eV, or by 0.3 for an early metal's d and 0.7 for a metal's p."}, "notes": ["Our DFT code projects the states on free atoms' orbitals, made orthogonal by Löwdin's method, and our own script averages over energy, so counts and shares are approximate.", "A shell's centre is the mean energy of the middle 80% of its filled states, over all its element's atoms, and its marks are the means around their 10% and 90% points. Its count includes its share of the bonds, so a formally empty shell has one too.", "Energies are from the valence-band top, and states are counted down to −17 eV. A shell may have gaps between its marks, so its centre is a mean and needn't be a level. Weight in a distant band can pull a mark far out, and the centre too.", "The shares of the highest filled and the lowest empty state are means over any states that are degenerate with them. Those within 0.3 eV can differ, since a flatter band nearby can outweigh that state.", "The rest of the states lies in shells that aren't named, such as most elements' outer s, or in no orbital, as between the atoms. Most metals' empty p shells aren't projected on, so their neighbours' counts and shares take in part of that weight.", "The d shell of Dy is wide enough to take in part of the neighbours' states, so its weight in the filled states can be too high.", "These states are calculated without spin–orbit coupling, which would split Rb 4p.", "The remaining notes are on the crystal's structure and ground state.", "Dy is calculated as trivalent, with its 4f electrons held in the core, so their moment and levels are left out. Its PAW file is pslibrary's, regenerated with an added f projector that was set by agreement with VASP.", "The gap in r²SCAN+rVV10 is usually too narrow, but the 4f levels that are left out, above all Pr's and Tb's, can really lie inside a wide gap, and make the real one narrower still."], "structure": {"cell": {"a": 12.595, "b": 6.89, "c": 12.582}, "sites": [["Rb", "4c", 0.0488, 0.25, 0.1914], ["Dy", "4c", 0.2339, 0.25, 0.5366], ["Dy", "4c", 0.2496, 0.25, 0.8391], ["Cl", "4c", 0.3992, 0.25, 0.684], ["Cl", "8d", 0.1137, 0.0096, 0.4177], ["Cl", "8d", 0.1285, 0.0095, 0.9575], ["Cl", "8d", 0.1722, 0.0038, 0.6901]], "relaxed_in": "r²SCAN+rVV10", "starting_structure": "a measured one from the Crystallography Open Database"}, "values": {"filled_shells": {"Rb 4p": {"electrons_per_atom": 6.0, "centre_eV": -8.33, "lower_mark_eV": -8.4, "upper_mark_eV": -8.3}, "Dy 5d": {"electrons_per_atom": 1.7, "centre_eV": null, "lower_mark_eV": null, "upper_mark_eV": -0.9}, "Cl 3p": {"electrons_per_atom": 5.5, "centre_eV": -1.33, "lower_mark_eV": -2.6, "upper_mark_eV": -0.3}}, "shares_within_0.3_eV_of_the_valence_band_top_percent": {"Cl 3p": 98, "Dy 5d": 1, "the rest": 1}, "shares_within_0.3_eV_of_the_conduction_band_bottom_percent": {"Dy 5d": 80, "Cl 3p": 9, "the rest": 12}, "shares_of_the_highest_filled_state_percent": {"Cl 3p": 99, "the rest": 1}, "shares_of_the_lowest_empty_state_percent": {"Dy 5d": 81, "Cl 3p": 6, "the rest": 13}}, "ground_state": {"method": "r²SCAN+rVV10", "program": "our DFT code", "energy_above_hull_meV_per_atom": 0, "magnetic_order_without_4f_moments": "none"}, "notes_on_the_results": {"notes": ["Part of Dy 5d lies far down, among the s bands, which pull its lower mark down to −13.4 eV, and can pull its centre too, which comes out at −3.56 eV, so neither is given as a value.", "The highest energy at which Rb 4p holds most of the states is −8.27 eV, and the next band begins 4.90 eV above that."]}, "run_times": {"this_property": ["Our DFT code, r²SCAN+rVV10 single point with density of states (40 atoms, 36 k-points, 200-point k-mesh for the density of states): 2.1 min on 16 vCPUs (AMD EPYC)."]}}